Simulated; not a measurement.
{"formula": "Ba2SrTeO6", "space_group": "R-3", "property": "surface energy and band edges", "of": {"face": "(0 1 -1 2)", "terminations": ["2 O, with SrTe at 0.21 Å beneath it as cut", "O, with 2 Ba at 0.24 Å beneath it as cut"]}, "method": {"name": "r²SCAN on a slab, with HSE06 for the band edges that are marked so", "program": "dft", "known_error": "In our tests on ten faces, ionisation energies were on average 0.4 eV off in HSE06 and 0.8 in r²SCAN, and up to 1.1 and 1.7 too low (MgO), and seven faces' affinities 0.3 and 0.4 eV off on average, and up to 0.9 and 1.2; the surface energy is untested."}, "notes": ["The band edges are the crystal's own, and leave out the face's states in the gap, which either side may hold.", "The cut breaks 21.6 Ba–O (2.78 to 3.36 Å), 2.7 Sr–O (2.41 Å) and 2.7 Te–O (1.93 Å) bonds per nm², for the two new faces together.", "The slab's two sides differ, so its energy and stress are their means, and any pair of numbers is in the order of the terminations.", "The slab is bare and stoichiometric. A learned potential (PET-OMat) chose its cut and starting positions, from which r²SCAN relaxed it, with its middle held. A reconstruction may have been missed.", "The values leave out spin–orbit coupling.", "The remaining notes are on the crystal's structure and ground state.", "The gap in r²SCAN is typically 20 to 30% too narrow, by our tests."], "structure": {"cell": {"a": 6.113, "c": 14.745}, "sites": [["Ba", "6c", 0, 0, 0.2516], ["Sr", "3a", 0, 0, 0], ["Te", "3b", 0, 0, 0.5], ["O", "18f", 0.0399, 0.4721, 0.2422]], "relaxed_in": "r²SCAN", "starting_structure": "a calculated one from the Materials Project", "slab": {"atoms": 50, "thickness_A": 21.5, "surface_cell": {"a": 6.05, "b": 6.11, "gamma": 90.0}}}, "values": {"mean_surface_energy_J_per_m2": 1.01, "ionisation_energy_eV": [5.22, 4.48], "electron_affinity_eV": [0.95, 0.22], "ionisation_energy_hse06_eV": [5.93, 5.21], "electron_affinity_hse06_eV": [0.65, -0.07], "filled_surface_states_above_valence_top_eV": 0.63, "empty_surface_states_below_conduction_bottom_eV": 1.59, "mean_tensile_surface_stress_averaged_over_directions_N_per_m": 0.8, "outer_atoms_move_out_from_slab_middle_A": [{"O": -0.13}, {"O": -0.02}]}, "ground_state": {"method": "r²SCAN", "program": "dft", "energy_above_hull_meV_per_atom": 0, "magnetic_order": "none"}, "run_times": {"this_property": ["The learned potential PET-OMat, first guess at the structure, which DFT may not use (10 atoms): 13 s on 4 vCPUs (AMD EPYC).", "The learned potential PET-OMat, screening and relaxations of candidate slabs, 3 runs (at most 128 atoms): from 97 s (1 face) to 10 min (12 faces) on 16 vCPUs (AMD EPYC), summing to 14 min.", "r²SCAN single point, 7 runs (cell with vacuum): from 17 s (60 atoms, 4 k-points) to 57 s (100 atoms, 8 k-points) on 16 vCPUs (AMD EPYC), summing to 3.9 min.", "r²SCAN single point, 4 runs: from 16 s (10 atoms, 96 k-points) to 28 s (20 atoms, 40 k-points) on 4 vCPUs (AMD EPYC), summing to 88 s.", "r²SCAN relaxation in a fixed cell, 5 runs (cell with vacuum): from 30 s (30 atoms, 9 k-points, 6 steps) to 69 s (100 atoms, 6 k-points, 7 steps) on 16 vCPUs (AMD EPYC), summing to 3.4 min.", "r²SCAN single point with band energies, 2 runs (cell with vacuum): 65 s (50 atoms, 16 k-points, bands at 20 k-points) and 2.1 min (100 atoms, 8 k-points, bands at 17 k-points) on 16 vCPUs (AMD EPYC).", "r²SCAN single point with band energies, 2 runs (10 atoms, bands at 1 k-point): 5 s (3×3×3 k-mesh) and 6 s (50 k-points) on 4 vCPUs (AMD EPYC).", "HSE06 single point with band energies (10 atoms, 3×3×3 k-mesh, bands at 4 k-points): 12 s on 16 vCPUs (AMD EPYC).", "HSE06 single point, 2 runs (4 k-points, cell with vacuum): 4.4 min (30 atoms) and 26 min (60 atoms) on 16 vCPUs (AMD EPYC).", "Together these used 15 vCPU-hours.", "These runs were for 3 cuts of its faces together."]}}